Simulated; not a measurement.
{"formula": "Na2MnFe2(PO4)3", "space_group": "C2/c", "property": "relaxed structure and formation energy", "method": {"name": "r²SCAN+U (U = 1.7 eV on Mn and 2.5 eV on Fe)", "program": "dft", "known_error": "On oxides and halides with a U in our tests, it missed measured formation enthalpies by 0.03 eV per atom and volumes by 1% on average. Its competing phases and elements may have used one too. Put on one zero, their energies agreed within 0.13 meV per atom in nine of ten, but about one magnetic run in fifty ended in another state."}, "notes": ["A learned potential took the relaxation's first steps, and DFT finished it. No distortion of lower symmetry was looked for, except any that an order of spins or orbitals brings, so the crystal may be unstable against one.", "The hull is built from a list of measured and predicted phases of these elements, in the same method. Most of those were relaxed by a learned potential and then loosely by DFT, which in a few left the potential's cell as it was.", "The energies of the metals with a U, and of O₂, F₂ and Cl₂, each have a shift that is fitted to measured formation enthalpies.", "A label such as Na1 counts that element's sites, in the structure's order.", "The formation energy is relative to bcc Na, Mn's fitted energy, Fe's fitted energy, black P (measured enthalpies usually start from red P or else from white P, which lies higher) and O₂'s fitted energy.", "Our list of phases has no other structure of this formula, so none was compared.", "Its gap is called direct or indirect in the zone of the magnetic cell, which is twice as large as the crystal's primitive cell and folds its bands.", "In our tests on oxides, the gap in r²SCAN with a U missed measured ones by 0.5 eV on average, and was about as often too wide as too narrow.", "r²SCAN+U can choose the wrong magnetic order, or give one to a crystal that really has none."], "structure": {"cell": {"a": 11.897, "b": 12.506, "c": 6.535, "beta": 114.01}, "sites": [["Na", "4a", 0, 0, 0], ["Na", "4e", 0, 0.4817, 0.25], ["Mn", "4e", 0, 0.7698, 0.25], ["Fe", "8f", 0.221, 0.3374, 0.627], ["P", "4e", 0, 0.2123, 0.25], ["P", "8f", 0.2347, 0.3936, 0.1191], ["O", "8f", 0.0432, 0.2841, 0.4615], ["O", "8f", 0.1011, 0.1373, 0.2478], ["O", "8f", 0.1285, 0.096, 0.8299], ["O", "8f", 0.1636, 0.3359, 0.8921], ["O", "8f", 0.1706, 0.4978, 0.6059], ["O", "8f", 0.2223, 0.326, 0.3085]], "relaxed_in": "r²SCAN+U (U = 1.7 eV on Mn and 2.5 eV on Fe)", "before_relaxation": {"source": "a calculated one from the Materials Cloud three-dimensional crystals database, as copied in the data set Massive Atomic Diversity", "space_group": "C2/c", "cell": {"a": 11.815, "b": 12.484, "c": 6.553, "beta": 113.77}, "sites": [["Na", "4a", 0, 0, 0], ["Na", "4e", 0, 0.4848, 0.25], ["Mn", "4e", 0, 0.7699, 0.25], ["Fe", "8f", 0.2204, 0.336, 0.6225], ["P", "4e", 0, 0.2116, 0.25], ["P", "8f", 0.2342, 0.3927, 0.1155], ["O", "8f", 0.0418, 0.2834, 0.4629], ["O", "8f", 0.1036, 0.1351, 0.2539], ["O", "8f", 0.1267, 0.0988, 0.8325], ["O", "8f", 0.1613, 0.335, 0.8873], ["O", "8f", 0.1712, 0.4969, 0.6039], ["O", "8f", 0.2204, 0.3251, 0.3061]]}}, "values": {"formation_energy_eV_per_atom": -2.361, "energy_above_hull_meV_per_atom": 0, "band_gap_eV": 0.52, "gap_is_direct": true, "least_direct_gap_eV": 0.52, "density_g_per_cm3": 3.72, "volume_Å3_per_atom": 11.1, "magnetic_order": "antiferromagnetic", "kind_of_order_is_decided_in_this_method": true, "net_moment_μB_per_formula_unit": 0.0, "dimensions_of_bonding": 3, "is_polar": false, "nearest_neighbours_Å": {"P–O": 1.53, "Fe–O": 1.96, "Mn–O": 2.19, "Na–O": 2.33}, "neighbours": {"Na1": "8 O (6 at 2.33 to 2.53 and 2 at 2.95 Å)", "Na2": "8 O at 2.39 to 2.90 Å [2 more O at 3.18 Å]", "Mn": "6 O (2 at 2.19, 2 at 2.22 and 2 at 2.25 Å)", "Fe": "6 O at 1.96 to 2.14 Å [FeO₆ octahedron, angles 80 to 108°]", "P1 and P2": "4 O at 1.53 to 1.55 Å", "O1 and O4": "1 P at 1.55 Å, 1 Fe at 2.06 to 2.10 Å, 1 Mn at 2.22 to 2.25 Å and 1 Na at 2.78 to 2.90 Å", "O2": "1 P at 1.53 Å, 1 Fe at 1.96 Å (P–O–Fe 128°) and 2 Na at 2.33 and 2.95 Å", "O3": "1 P at 1.53 Å, 1 Mn at 2.19 Å and 2 Na at 2.40 and 2.53 Å", "O5": "1 P at 1.54 Å, 1 Fe at 2.08 Å (P–O–Fe 136°) and 2 Na at 2.39 and 2.57 Å", "O6": "1 P at 1.55 Å and 2 Fe at 2.09 and 2.14 Å"}, "shortest_distances_of_other_pairs_Å": {"Fe–Fe": 2.99, "Na–P": 3.12, "Na–Na": 3.27, "Na–Mn": 3.31, "Na–Fe": 3.31, "Mn–Fe": 3.33}, "lowest_mixture_of_other_formulas": [{"formula": "Na7Mn4Fe8(PO4)12", "space_group": "C2", "share_of_atoms": 0.79, "formation_energy_eV_per_atom": -2.355, "structure_is_from": "the Materials Project"}, {"formula": "NaFePO4", "space_group": "Pnma", "share_of_atoms": 0.14, "formation_energy_eV_per_atom": -2.311, "structure_is_from": "the Materials Project"}, {"formula": "NaMnPO4", "space_group": "Pnma", "share_of_atoms": 0.07, "formation_energy_eV_per_atom": -2.485, "structure_is_from": "the Materials Project"}], "energy_above_that_mixture_meV_per_atom": -3}, "notes_on_the_results": {"notes": ["Through its 8 O, Na1 shares faces with 2 Na, edges with 2 Mn and 2 P, and corners with 4 Fe and 4 P. Through its 8 O, Na2 shares edges with 2 Na, 1 Mn, 4 Fe and 3 P, and corners with 2 Mn and 2 P. Through its 6 O, Mn shares edges with 3 Na and 2 Fe, and corners with 2 Na and 6 P. Through its 6 O, Fe shares edges with 2 Na, 1 Mn and 1 Fe, and corners with 2 Na and 6 P. Through its 4 O, P1 shares edges with 3 Na, and corners with 2 Mn and 4 Fe. Through its 4 O, P2 shares an edge with 1 Na, and corners with 3 Na, 2 Mn and 4 Fe.", "Occupations of the d shells' natural orbitals, out of 1 for each spin, with U = 2.5 eV on Fe and 1.7 eV on Mn: Mn, majority 1.00 × 3, 0.99 × 2 and minority 0.08, 0.07, 0.03, 0.02 × 2; Fe, majority 1.00 × 3, 0.99 × 2 and minority 0.55, 0.17, 0.13, 0.05 × 2."]}, "run_times": {"relaxation_and_ground_state": ["The learned potential PET-OMat, first guess at the structure, which DFT may not use (40 atoms): 15 s on 4 vCPUs (AMD EPYC).", "r²SCAN+U single point, 31 runs (spin-polarised): from 14 s (40 atoms, 24 k-points) to 2.1 min (40 atoms, 45 k-points, light settings) on 16 vCPUs (AMD EPYC), summing to 25 min.", "r²SCAN+U search for the lowest filling of the orbitals (40 atoms, 12 k-points, spin-polarised, light settings): 5.9 min on 16 vCPUs (AMD EPYC).", "r²SCAN+U relaxation (40 atoms, 45 k-points, spin-polarised, 7 steps): 57 s on 16 vCPUs (AMD EPYC).", "r²SCAN+U single point with band energies, 2 runs (80 atoms, 48 k-points, spin-polarised): 3.8 min (bands at 74 k-points) and 5.9 min (bands at 116 k-points) on 16 vCPUs (AMD EPYC).", "Together these used 11 vCPU-hours."]}}